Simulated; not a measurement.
{"formula": "C16H17NO3S2", "space_group": "P-1", "property": "orbital make-up of the electronic states", "method": {"name": "r²SCAN+rVV10, with Löwdin's projections of the states", "program": "our DFT code", "known_error": "In our tests on 61 crystals, our DFT code and VASP agreed within 0.05 eV on a centre and 1 point on a share nine times in ten, but another choice of orbitals often changes a share by 10 to 60% of itself, and typically moves a centre by 0.1 eV, or by 0.3 for an early metal's d and 0.7 for a metal's p."}, "notes": ["Our DFT code projects the states on free atoms' orbitals, made orthogonal by Löwdin's method, and our own script averages over energy, so counts and shares are approximate.", "A shell's centre is the mean energy of the middle 80% of its filled states, over all its element's atoms, and its marks are the means around their 10% and 90% points. Its count includes its share of the bonds, so a formally empty shell has one too.", "Energies are from the valence-band top, and states are counted down to −12 eV. A shell may have gaps between its marks, so its centre is a mean and needn't be a level. Weight in a distant band can pull a mark far out, and the centre too.", "The shares of the highest filled and the lowest empty state are means over any states that are degenerate with them. Those within 0.3 eV can differ, since a flatter band nearby can outweigh that state.", "The rest of the states lies in shells that aren't named, such as most elements' outer s, or in no orbital, as between the atoms.", "The remaining notes are on the crystal's structure and ground state.", "In a crystal of molecules, the gap in r²SCAN+rVV10 was typically 35 to 45% narrower than by G₀W₀ in our tests."], "caution": "Some of these results are doubtful; see the notes after them.", "values": {"filled_shells": {"C 2p": {"electrons_per_atom": 2.7, "centre_eV": -5.34, "lower_mark_eV": -9.5, "upper_mark_eV": -2.0}, "H 1s": {"electrons_per_atom": 0.7, "centre_eV": -5.64, "lower_mark_eV": -9.9, "upper_mark_eV": -2.8}, "O 2p": {"electrons_per_atom": 4.3, "centre_eV": -4.56, "lower_mark_eV": -8.6, "upper_mark_eV": -1.3}, "N 2p": {"electrons_per_atom": 3.2, "centre_eV": -5.38, "lower_mark_eV": -10.5, "upper_mark_eV": -0.4}, "S 3p": {"electrons_per_atom": 4.1, "centre_eV": -1.88, "lower_mark_eV": -6.0, "upper_mark_eV": 0.0}}, "shares_within_0.3_eV_of_the_valence_band_top_percent": {"S 3p": 53, "C 2p": 26, "O 2p": 12, "N 2p": 5, "H 1s": 2, "the rest": 2}, "shares_within_0.3_eV_of_the_conduction_band_bottom_percent": {"C 2p": 78, "O 2p": 13, "S 3p": 4, "H 1s": 1, "the rest": 4}, "shares_of_the_highest_filled_state_percent": {"S 3p": 65, "C 2p": 21, "O 2p": 9, "H 1s": 1, "N 2p": 1, "the rest": 2}, "shares_of_the_lowest_empty_state_percent": {"C 2p": 80, "O 2p": 12, "S 3p": 4, "H 1s": 1, "the rest": 3}}, "structure": {"cell": {"a": 6.629, "b": 7.862, "c": 15.033, "alpha": 74.96, "beta": 88.9, "gamma": 78.01}, "sites": [["C", "2i", 0.0208, 0.3017, 0.399], ["C", "2i", 0.035, 0.9581, 0.6462], ["C", "2i", 0.0535, 0.329, 0.8432], ["C", "2i", 0.0656, 0.2728, 0.948], ["C", "2i", 0.0829, 0.173, 0.3494], ["C", "2i", 0.1529, 0.6979, 0.5478], ["C", "2i", 0.2073, 0.9586, 0.5926], ["C", "2i", 0.2179, 0.4425, 0.8183], ["C", "2i", 0.2666, 0.1814, 0.2974], ["C", "2i", 0.2611, 0.2261, 0.6238], ["C", "2i", 0.2664, 0.8278, 0.5437], ["C", "2i", 0.2977, 0.4517, 0.3436], ["C", "2i", 0.342, 0.0468, 0.2438], ["C", "2i", 0.368, 0.316, 0.2956], ["C", "2i", 0.3724, 0.1932, 0.0542], ["C", "2i", 0.392, 0.3436, 0.8894], ["H", "2i", -0.0135, 0.0605, 0.6827], ["H", "2i", 0.0362, 0.6293, 0.0221], ["H", "2i", 0.0263, 0.1417, 0.9763], ["H", "2i", 0.0928, 0.2083, 0.8178], ["H", "2i", 0.1014, 0.5989, 0.1828], ["H", "2i", 0.1069, 0.3008, 0.5978], ["H", "2i", 0.1588, 0.578, 0.8267], ["H", "2i", 0.1954, 0.5989, 0.5087], ["H", "2i", 0.2602, 0.1757, 0.6988], ["H", "2i", 0.2706, 0.4548, 0.7482], ["H", "2i", 0.3298, 0.9103, 0.2806], ["H", "2i", 0.3729, 0.3119, 0.6068], ["H", "2i", 0.4005, 0.8342, 0.5016], ["H", "2i", 0.4842, 0.431, 0.907], ["H", "2i", 0.5056, 0.3268, 0.2564], ["H", "2i", 0.5013, 0.0488, 0.2237], ["H", "2i", 0.4961, 0.2343, 0.8683], ["O", "2i", 0.1281, 0.4332, 0.397], ["O", "2i", 0.3276, 0.0819, 0.5821], ["O", "2i", 0.3714, 0.582, 0.3421], ["N", "2i", 0.2825, 0.2659, 0.9709], ["S", "2i", 0.1941, 0.1062, 0.136], ["S", "2i", 0.3794, 0.8183, 0.9217]], "relaxed_in": "r²SCAN+rVV10", "starting_structure": "a measured one from the Crystallography Open Database"}, "ground_state": {"method": "r²SCAN+rVV10", "program": "our DFT code", "energy_above_hull_meV_per_atom": 191, "magnetic_order": "none"}, "notes_on_the_results": {"notes": ["What a shell has below the lowest energy that is counted, as in the 2s bands of N, O and F, is left out, so its count can be short. That limit may run through a band here, so the marks and centres of N 2p may depend on it.", "The remaining notes are on the crystal's structure and ground state.", "Its volume ends 6% smaller than in the measured structure from which it began. The calculation leaves out thermal and zero-point expansion."]}, "run_times": {"this_property": ["Our DFT code, r²SCAN+rVV10 single point with density of states (78 atoms, 48 k-points, 288-point k-mesh for the density of states): 6.7 min on 16 vCPUs (Intel Xeon)."]}}